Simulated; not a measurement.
{"formula": "VMoPt2", "space_group": "P4/mmm", "property": "orbital make-up of the electronic states", "method": {"name": "r²SCAN, with Löwdin's projections of the states", "program": "our DFT code", "known_error": "In our tests on 61 crystals, our DFT code and VASP agreed within 0.05 eV on a centre and 1 point on a share nine times in ten, but another choice of orbitals often changes a share by 10 to 60% of itself, and typically moves a centre by 0.1 eV, or by 0.3 for an early metal's d and 0.7 for a metal's p."}, "notes": ["Our DFT code projects the states on free atoms' orbitals, made orthogonal by Löwdin's method, and our own script averages over energy, so counts and shares are approximate.", "A shell's centre is the mean energy of the middle 80% of its filled states, over all its element's atoms, and its marks are the means around their 10% and 90% points. Its count includes its share of the bonds, so a formally empty shell has one too.", "Energies are from the Fermi level, and states are counted down to −12 eV, or −17 for V 3d and Mo 4d. A shell may have gaps between its marks, so its centre is a mean and needn't be a level. Weight in a distant band can pull a mark far out, and the centre too.", "Densities of states are of both spins, and are converged to about 5%, except beside narrow peaks and in dips. Those at the Fermi level are averaged over about 0.1 eV, so beside a steep edge they take in its tail.", "The rest of the states lies in shells that aren't named, such as most elements' outer s, or in no orbital, as between the atoms. Most metals' empty p shells aren't projected on, so their neighbours' counts and shares take in part of that weight.", "These states are calculated without spin–orbit coupling, which would split Pt 5d.", "The remaining notes are on the crystal's structure and ground state.", "r²SCAN can give a metal moments that are too large, or that the real one lacks, and can choose the wrong order."], "values": {"filled_shells": {"V 3d": {"electrons_per_atom": 3.9, "centre_eV": -1.87, "lower_mark_eV": -5.3, "upper_mark_eV": -0.3}, "Mo 4d": {"electrons_per_atom": 5.3, "centre_eV": -2.73, "lower_mark_eV": -6.0, "upper_mark_eV": -0.6}, "Pt 5d": {"electrons_per_atom": 8.8, "centre_eV": -4.34, "lower_mark_eV": -6.3, "upper_mark_eV": -1.9}}, "states_at_the_fermi_level_per_eV_per_atom": 0.68, "mean_states_per_eV_per_atom_in_ranges_from_the_fermi_level": {"−1.5 to 0 eV": 0.87, "−0.3 to 0 eV": 0.76, "0 to 0.3 eV": 0.61, "0 to 1.5 eV": 0.78}, "shares_at_the_fermi_level_percent": {"V 3d": 38, "Mo 4d": 34, "Pt 5d": 18, "the rest": 10}, "states_at_the_fermi_level_per_eV_per_atom_of_its_element": {"V 3d": 1.03, "Mo 4d": 0.93, "Pt 5d": 0.25}}, "structure": {"cell": {"a": 3.819, "c": 4.033}, "sites": [["V", "1a", 0, 0, 0], ["Mo", "1c", 0.5, 0.5, 0], ["Pt", "2e", 0, 0.5, 0.5]], "relaxed_in": "r²SCAN", "starting_structure": "a calculated one from the Alexandria database"}, "ground_state": {"method": "r²SCAN", "program": "our DFT code", "energy_above_hull_meV_per_atom": 58, "magnetic_order": "ferrimagnetic"}, "notes_on_the_results": {"notes": ["Within 1.5 eV of the Fermi level the density of states, per eV and atom and averaged over about 0.1 eV, is highest (1.12) at the upper end of that range. Within 1.5 eV of the Fermi level it is lowest (0.58) at +0.15 eV."]}, "run_times": {"this_property": ["Our DFT code, r²SCAN single point with density of states (4 atoms, 9×9×9 k-mesh, 4,624-point k-mesh for the density of states, spin-polarised): 47 s on 4 vCPUs (AMD EPYC)."]}}